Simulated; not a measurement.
{"material": "amorphous Hf₇₂Ta₂₈ oxide", "family": "amorphous high-κ oxides", "design": {"base": "Hf", "second": "Ta", "second_percent": 28, "third": null, "third_percent": 0, "fourth": null, "fourth_percent": 0, "nitrogen": 0}, "nominal_atomic_percent": {"Hf": 22.93, "O": 68.15, "Ta": 8.92}, "method": "The learned potential PET-MAD-S 1.6 cooled 6 melts of about 100 atoms (starting temperature 4300 to 4500 K) at 94 to 99 K/ps, with its pressure corrected to DFT's, to 45% of their starting temperature, and then to 300 K in a few ps. r²SCAN+rVV10 then relaxed each glass's atoms and volume at 0 K. Springs kept the hot anions from pairing. So fast a quench leaves more disorder than a real glass has, and the composition may really crystallise or unmix. VASP then calculated the cells in r²SCAN+rVV10 at one k-point, without spin. A cell counts as relaxed if no force is over 0.15 eV/Å. A learned potential proposes how the ions follow a strain or a field, and directions in which it slides are pinned. That can leave one cell's modulus a fifth too high. The moduli are Voigt's averages, an upper bound. Neighbours are counted within 1.32 times the cation's usual distance to its three nearest anions, and their means are over the cations. The mean bond length averages each kind of bond's median. The formation energy is from the elements' crystals and molecules, whose runs had their own cutoff and k-meshes, with no correction. The electrons' responses are plain r²SCAN's. The spectrum is of independent electrons on a finer mesh, with the empty bands raised by HSE06's shift. Tauc's line is fitted where α is 30,000 to 200,000 per cm, and no gap is given where it ends well below the cells' lowest transitions. The index is at 633 nm, from ε∞ in a finite field, with that spectrum's dispersion.", "check_against_measurements": {"summary": "Against measurements on dense films and bulk glasses of oxides and oxynitrides, this method's mean error, and its root-mean-square error in a change, were: density 1% low and 5% (45 cases); Young's modulus 18% low and 21% (29 cases); index 1% high and 3% (34 cases); dielectric constant κ 3% low and 37% (76 cases); Tauc gap 13% low and 23% (31 cases, and 1 with no value). Over amorphous materials of all sorts, they were 1% high and 2% for 50 bond lengths, and 1% high and 13% for 53 coordination numbers. No formation energy or thermal conductivity was compared.", "properties": {"density": {"bar": "met", "least_change_taken_as_resolved": "12%"}, "Young's modulus": {"bar": "missed, with an error in a change of 21% (23% among films), against a bar of 11% and 64% for predicting no change", "least_change_taken_as_resolved": "26%"}, "refractive index": {"bar": "missed, with an error in a change of 4.1% among films, against a bar of 3.5% and 19% for predicting no change", "least_change_taken_as_resolved": "7%"}, "dielectric constant κ": {"bar": "missed, with an error in a change of 37% (45% among films), against a bar of 15% and 90% for predicting no change", "least_change_taken_as_resolved": "57%"}, "Tauc gap": {"bar": "missed, with an error in a change of 23%, against a bar of 9% and 39% for predicting no change", "least_change_taken_as_resolved": "26%"}, "mean bond length": {"bar": "missed, with an error in a change of 2.7% among films, against a bar of 2% and 22% for predicting no change", "least_change_taken_as_resolved": "4%"}, "mean coordination number": {"bar": "missed, with an error in a change of 13% (15% among films), against a bar of 10% and 69% for predicting no change", "least_change_taken_as_resolved": "17%"}}}, "density_g_per_cm3": {"mean": 8.98, "standard_error": 0.124, "cells": 6}, "youngs_modulus_gpa": {"mean": 134.717, "standard_error": 4.107, "cells": 5}, "refractive_index": {"mean": 2.1, "standard_error": 0.017, "cells": 4}, "static_dielectric_constant": {"mean": 18.127, "standard_error": 0.451, "cells": 4}, "tauc_gap_ev": {"mean": 5.002, "standard_error": 0.025, "cells": 4}, "mean_coordination": {"mean": 6.25, "standard_error": 0.071, "cells": 6}, "mean_bond_length_angstrom": {"mean": 2.071, "standard_error": 0.004, "cells": 6}, "formation_energy_ev_per_atom": {"mean": -3.509, "standard_error": 0.015, "cells": 6}, "reuss_lower_bound_on_youngs_modulus_gpa": 107.178, "neighbours": {"Hf": {"O": {"number": 6.442, "median_distance_angstrom": 2.106}}, "O": {"Hf": {"number": 2.163, "median_distance_angstrom": 2.106}, "Ta": {"number": 0.757, "median_distance_angstrom": 1.97}}, "Ta": {"O": {"number": 5.759, "median_distance_angstrom": 1.97}}}, "spectrum": {"note": "Near and below the gap it includes the defect states that so fast a quench leaves.", "photon_energy_ev": [4.0, 4.5, 5.0, 5.5, 6.0, 6.5, 7.0, 7.5, 8.0], "epsilon_2": [0.0, 0.0, 0.039, 0.397, 1.406, 2.744, 4.039, 4.931, 5.283]}, "notes_on_the_results": {"remarks": ["Cell 2 gave no elastic constants. They came out unstable, which this method's noise can cause.", "HSE06's highest filled and lowest empty levels at Γ, which may be a defect's, lie 4.87, 4.60, 5.26, 4.82 eV apart in the cells. It puts the six levels on each side of the gap 1.09 eV further apart, on average, than r²SCAN does.", "Tauc's line is fitted to the cells' mean r²SCAN spectrum of independent electrons, raised by that much, where α is 30,000 to 200,000 cm⁻¹. α first reaches 10,000 cm⁻¹ at 5.20 eV and 100,000 cm⁻¹ at 5.80 eV.", "The cells' own indices are 2.139, 2.084, 2.115, 2.061, and those cells' mean density is 8.940 g/cm³."]}, "run_times": ["melt and quench on the learned potential PET-MAD-S 1.6 (with VASP's single points, to correct its pressure), 3 runs (97 atoms): 5,925 to 6,952 s each on 4 vCPUs (AMD EPYC).", "r²SCAN+rVV10 relaxation in VASP, 6 runs (97 to 104 atoms): 381 to 1,076 s each on 16 vCPUs (AMD EPYC).", "r²SCAN response to a field in VASP, 4 runs (97 to 104 atoms): 1,697 to 2,866 s each on 16 vCPUs (AMD EPYC, Intel Xeon).", "r²SCAN+rVV10 force constants in VASP, 4 runs (97 to 104 atoms): 617 to 959 s each on 16 vCPUs (AMD EPYC).", "r²SCAN+rVV10 elastic constants in VASP, 5 runs (97 to 104 atoms): 757 to 1,112 s each on 16 vCPUs (AMD EPYC, Intel Xeon).", "HSE06 levels in VASP, 4 runs (97 to 104 atoms): 147 to 296 s each on 16 vCPUs (AMD EPYC, Intel Xeon).", "r²SCAN optical spectrum in VASP, 4 runs (97 to 104 atoms): 564 to 1,309 s each on 16 vCPUs (AMD EPYC, Intel Xeon).", "melt and quench on the learned potential PET-MAD-S 1.6, 3 runs (104 atoms): 3,998 to 4,305 s each on 4 vCPUs (Intel Xeon).", "r²SCAN+rVV10 elastic constants in VASP, with no result: 969 s on 16 vCPUs (Intel Xeon)."]}